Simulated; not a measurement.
{"formula": "Sn2Se3", "space_group": "P-3m1", "property": "electric field gradients and quadrupole couplings", "method": {"name": "r²SCAN+rVV10", "program": "dft", "known_error": "In our tests on 74 crystals, 83 quadrupole couplings of various elements lay typically 10% from the measured ones, and within 25% four times in five, though small ones can be far off."}, "notes": ["The gradients are for atoms at rest. Vzz is the tensor's principal value of largest size. A site's number counts its element's sites in the structure's order.", "Spin–orbit coupling is left out, which can move the gradients at and beside Sn. In our tests it moved some heavy elements' by next to nothing, and Bi's in Bi₂Se₃ by over half."], "caution": "Some of these results are doubtful; see the notes after them.", "values": {"sites": {"Sn": {"Vzz_1e21_V_per_m2": -0.75, "asymmetry": 0.0}, "Se1": {"Vzz_1e21_V_per_m2": -2.84, "asymmetry": 0.0, "Vzz_axis": "along c"}, "Se2": {"Vzz_1e21_V_per_m2": -5.32, "asymmetry": 0.0, "Vzz_axis": "along c"}}}, "structure": {"cell": {"a": 3.993, "c": 9.462}, "sites": [["Sn", "2d", "1/3", "2/3", 0.1905], ["Se", "1a", 0, 0, 0], ["Se", "2d", "1/3", "2/3", 0.653]], "relaxed_in": "r²SCAN+rVV10", "starting_structure": "a calculated one from the Alexandria database"}, "ground_state": {"method": "r²SCAN+rVV10", "program": "dft", "energy_above_hull_meV_per_atom": 24, "magnetic_order": "none"}, "notes_on_the_results": {"notes": ["By Löwdin's projections, Se1's p orbital along the axis of Vzz holds 1.49 electrons, and the two across it 1.48 each on average; Se2's p orbital along the axis of Vzz holds 1.54 electrons, and the two across it 1.43 each on average. These counts move charge from anions to cations, so they compare only between sites with like neighbours, and to about 0.03 electron. In our tests an imbalance of under 0.2 electron followed the gradient poorly.", "At Sn, a coarser mesh of k-points may change the gradient by up to a quarter, or by 0.04 × 10²¹ V/m² where it is small.", "The remaining notes are on the crystal's structure and ground state.", "Another structure of this formula, one built by analogy with a form of Sn₂S₃, in space group Pnma, lies 19 meV per atom below the crystal."]}, "run_times": {"this_property": ["r²SCAN+rVV10 single point with electric field gradients, 2 runs (5 atoms): 7 s (3,087 k-points) and 7 s (1,701 k-points) on 16 vCPUs (AMD EPYC).", "r²SCAN+rVV10 single point (5 atoms, 882 k-points): 15 s on 4 vCPUs (AMD EPYC).", "Together these used 4.7 vCPU-minutes."]}}